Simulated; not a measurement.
{"film": "amorphous Ga–Zn oxide (Ga:Zn = 1:2)", "defect": "one added H", "series": "Added H atoms in amorphous Ga–Zn oxide (Ga:Zn = 1:2), from site to site", "method": "Plane-wave PAW DFT in our DFT code, at the one k-point (¼, ¼, ¼) and at the film's own fixed lattice. r²SCAN found the structures, with the middle of a smooth cutoff at 330 eV in the searches and then at 540 eV. HSE06, DD-PBE0 and HISS are single points at those structures, at 510 eV. DD-PBE0 has 1/ε∞ = 0.302 of exact exchange, by the film's calculated ε∞, and HISS is a double range-separated hybrid. An even number of electrons was relaxed without spin, and then tested for a lower magnetic state in r²SCAN, but in the hybrids only at saddles with a narrow gap. \"HSE06, relaxed\" is no single point, but has each structure converged again in HSE06. At each charge DFT relaxed starting structures about the site, and for a full shell that stayed there a learned potential proposed more. The lowest form at the site was taken, which needn't be the lowest in the cell. Where hops were searched, it then settled, step by step, into any lower minimum that it reaches with its electrons kept, either over less than 0.2 eV or, if that minimum is no hop away, by a way no higher than its lowest hop. Values are for the settled form unless they say otherwise. H was searched throughout one sphere, of radius 3.5 Å about an O, so its forms lie at different places. At +1 it's a hydroxyl. At −1 it was searched as H⁻ on metal, and separately as a hydroxyl beside two electrons that metals trap within 4.2 Å of the H, and a level takes the lower of those in each method unless it says otherwise. That second search mostly began by drawing two metals together as the O between them made way. It had no learned potential, hops or settling, so how fast its form arises is unknown, and charge 0 wasn't started from it. A formation energy has the Fermi level at the conduction edge, counts O from ½O₂ and H from ½H₂ at rest, and has Kumagai and Oba's correction for a charge's images. A level (q/q′) is the Fermi level at which those charges tie. Levels are counted from the same method's conduction edge in the perfect cell, with its atoms at rest, so a negative one is in the gap and a positive one in the band. That edge is at Γ, from a 2×2×2 mesh. Electrons that spread over more than a quarter of the atoms are the band's, and give no value. Atoms' shares and charges, lengths and harmonic wavenumbers are r²SCAN's. A free energy adds the ideal gas and three modes for each atom that comes or goes, and no other change in the film's vibrations or edges. To see whether the glass itself had relaxed, each full shell's form was undone, with any missing O put back in the best of up to 25 holes. A form one hop away wasn't, and may include such a gain. It's the end of one of the lowest few hops, and others may end lower. In, Ga and Zn count as bonded to O within 2.65, 2.35 and 2.5 Å, and to H within 2.45, 2.2 and 2.25. A bond to O is broken or made if it passes that by 0.15 Å on both sides. Coordinates are in Å from the O, the vacant site, the H or the middle of two H.", "film's_making": "The film is modelled by 7 cubic, periodic and stoichiometric cells of 156 atoms, with no surface and no hydrogen of their own. A learned potential cooled each from a melt, at 30 K/ps from 1,900 to 700 K, at no pressure. Most compositions were cooled more slowly, but those like this one then tend to crystallise. 1 more of this film's cells was dropped for beginning to crystallise. r²SCAN relaxed the cells to zero pressure, though a cube keeps a shear stress of about 1 GPa, and aged them: it put a vacancy (neutral, and +2) or a proton at each O, or a hydride beside each metal atom, relaxed, undid that and relaxed again, and kept any form that was over 0.04 eV lower with no O–O or metal–metal bond. A wider search can still find lower ones. A sputtered or ALD film isn't made so, and its structure may differ.", "known_errors": "At 34 sites r²SCAN's search was repeated with twice the effort and another seed. Of their 60 forms, 49 kept their energy within 0.05 eV. Seven came out lower, by up to 0.4 eV (about 30% of r²SCAN's gap), and four higher, by up to 0.75. Forms in five compositions were relaxed again in cells eight times as large, in r²SCAN at the lower cutoff and with no new search. Some bare vacancies then gave their electrons to the band, and fell by 0.4 to 1.5 eV (30% of r²SCAN's gap or more), so the small cell can hold forms that a film wouldn't. They were all three neutral ones whose filled level lay within 0.3 eV of the conduction edge, three of 13 from there to 0.7, and seven of nine at +1 within 0.6, but none of 13 deeper forms. With electrons kept at the defect, 39 levels moved by 0.05 eV (root mean square; 4% of that gap), and 81 formation energies by 0.06, but 20 others, in which more than five atoms move over 0.5 Å, by 0.18 (15%). At the same structures, 16 r²SCAN levels differed in VASP by 0.04 eV, and 40 formation energies by 0.07 (root mean squares; 3 and 5% of the gap). From each method's conduction edge, 29 levels lay on average 0.57 eV higher in r²SCAN than in the RPA with G₀W₀'s edge, and 0.40 higher in HSE06 (19 and 14% of G₀W₀'s gap). DD-PBE0's and HISS's differed from the RPA's by 2 and 5% of it (root mean squares), though their gaps are 17% wider. Those tests were made before the hydroxyl was searched at −1. With about twice the starts its energy stayed within 0.05 eV at 17 of 24 sites, fell at six, by up to 0.3 eV (about 25% of r²SCAN's gap), and rose at one, by 0.4. A site then also starts from the whole cell's other minima, which lowered about one in eight, by a median of 0.3 eV and up to 1.2. Others may be missed by as much. In cells eight times as large, 20 forms with two electrons trapped beside one H were relaxed again too. Five of the nine whose filled level lay over r²SCAN's conduction edge or within 0.3 eV of it gave them to the band, but none of 11 deeper ones. With their electrons kept, their levels moved by 0.05 eV (root mean square; 3% of r²SCAN's gap). With the hydroxyl, 13 r²SCAN levels differed in VASP by 0.02 eV (2% of the gap), and 11 lay on average 0.57 eV over the RPA's, HSE06's 0.36 over, DD-PBE0's 0.04 under and HISS's 0.06 over (19, 12, 1 and 2% of G₀W₀'s gap). The correction for images puts its whole charge at the H, which by a model of two point charges lowers its level by about 0.02 eV.", "lab_check": "We found no measured thermodynamic level or formation energy of this defect in an amorphous film, so those and their trends with composition are unchecked. r²SCAN and HSE06 make H a shallow donor in crystalline ZnO, In₂O₃ and β-Ga₂O₃, as H or muonium is observed to be, while DD-PBE0 and HISS put its (+1/−1) level 0.3 eV under β-Ga₂O₃'s conduction edge. In dense amorphous InGaZnO₄ each method makes the lowest H⁺ stabler than the lowest H⁻ up to the conduction edge, in all eight cells, and in HSE06 no neutral atom was stable at any of 58 sites, as measured carriers and muons imply. A hydroxyl beside two trapped electrons, which was searched after that check, is stabler than the cell's lowest H⁺ at the edge in one of them in DD-PBE0 and HISS, and in none in r²SCAN or HSE06. With no bar set, H⁻'s filled level there (at the 50 or so sites where it stood out from the valence band) was on average 27% shallower in HSE06 than a measured state that grows with H but may be OH's, and 3 to 6% deeper in HISS and DD-PBE0. Five of hydrogen's harmonic wavenumbers in crystalline ZnO and In₂O₃ were 5.3% from measured ones in r²SCAN (root mean square, with the stretches' anharmonicity taken out), which just misses our bar of 5%. HSE06's gap of amorphous InGaZnO₄ is 21% under measured ones, and DD-PBE0's and HISS's are 8 to 9% over.", "cell": {"atoms": "Ga24 Zn48 O84", "side_Å": 12.62, "film's_density_g/cm³": 5.14}, "site": "cell 7, site 137, an O that was chosen at random, apart from its cell's others", "cell's_gap_eV": {"r²SCAN": 1.58, "HSE06": 2.79, "DD-PBE0": 4.0, "HISS": 3.7, "HSE06, relaxed": 2.82}, "calculated_static_permittivity_in_the_correction": 10.6, "charges": [{"charge": "+1", "starting_structures": "56, of which 11 went to another place or bonding", "hydrogen_is": "a hydroxyl", "hydrogen": [{"nearest_O_Å": 0.969, "next_O_Å": 2.41, "between_those_O_Å": 2.77, "nearest_O's_metals": "Zn at 2.01 Å (4 O), Zn at 2.04 Å (4 O), Zn at 2.05 Å (4 O)", "Bader_charge_e": 0.59}], "from_the_chosen_site_Å": 3.28, "film's_change": {"furthest_move": "Zn by 1.47 Å", "move_over_0.5_Å": "1 Zn and 1 O", "bonds_broken": "1 Zn–O", "bonds_made": "1 Ga–O and 2 Zn–O"}, "atoms_within_3.5_Å_xyz": "H 0.00 0.00 0.00; O 0.25 0.87 0.35; Zn -0.87 0.84 2.05; O -2.12 -0.35 1.10; Zn -0.45 2.25 -0.92; Zn 2.24 0.97 0.85; O 2.80 -0.72 0.11; O -1.19 -2.41 -1.64; Zn -1.54 -2.03 1.87; O -2.36 1.67 -1.34; Zn 2.02 -2.13 1.26; O 0.33 -2.28 2.41; Ga -3.28 0.59 0.01; O 0.89 -1.16 -3.16; O 0.46 2.10 -2.74", "H's_wavenumbers_cm⁻¹": [3703, 919, 699], "formation_energy_eV": {"r²SCAN": -0.7, "HSE06": -0.45, "DD-PBE0": 0.04, "HISS": -0.14, "HSE06, relaxed": -0.41}, "of_which_the_images'_correction_in_r²SCAN_eV": 0.11, "to_add_for_a_free_energy_eV": {"for its H, against 0.05 bar of H₂": {"100 °C": 0.45}}}, {"charge": "0", "searched_without": "any start from the hydroxyl beside trapped electrons, which with one electron may be a form too, and the lowest", "starting_structures": "2, of which 1 trapped their charge elsewhere in the film and 1 gave electrons to the conduction band", "no_form": "r²SCAN found none here, and the hybrids weren't tried."}, {"charge": "−1", "searched_as": "H⁻ on metal", "starting_structures": "45, of which 8 went to another place or bonding and 1 gave electrons to the conduction band", "hydrogen_is": "H on metal", "hydrogen": [{"nearest_O_Å": 2.545, "its_metals": "Zn at 1.75 Å (3 O), Zn at 1.79 Å (3 O), Zn at 1.90 Å (4 O)", "Bader_charge_e": -0.47}], "from_the_chosen_site_Å": 2.62, "film's_change": {"furthest_move": "Zn by 1.35 Å", "move_over_0.5_Å": "1 Zn and 1 O", "bonds_broken": "2 Zn–O"}, "atoms_within_3.5_Å_xyz": "H 0.00 0.00 0.00; Zn 0.75 1.41 -0.70; Zn -1.11 0.19 1.39; Zn -0.08 -1.60 -1.02; O -1.73 -0.70 -1.73; O 1.72 -1.81 0.53; Zn 2.07 -0.16 1.53; O 0.37 -0.18 2.63; O 0.57 0.92 -2.58; O 2.57 1.34 0.23; O -2.46 -1.17 1.11; O 0.27 2.92 0.43; O -2.16 1.79 1.35; Zn -3.19 -0.42 -0.54; Ga -1.20 0.41 -3.05; O 1.16 -1.99 -2.48", "H's_wavenumbers_cm⁻¹": [1286, 1033, 785], "highest_filled_Kohn–Sham_level_with_over_8%_on_H,_where_near_or_over_the_valence_edge_eV": {"HSE06": -2.5, "DD-PBE0": -3.7, "HISS": -3.35, "HSE06, relaxed": -2.5}, "formation_energy_eV": {"r²SCAN": 0.63, "HSE06": 0.38, "DD-PBE0": -0.15, "HISS": -0.04, "HSE06, relaxed": 0.38}, "of_which_the_images'_correction_in_r²SCAN_eV": 0.11, "to_add_for_a_free_energy_eV": {"for its H, against 0.05 bar of H₂": {"100 °C": 0.31}}}, {"charge": "−1", "searched_as": "a hydroxyl beside two trapped electrons", "starting_structures": "84, of which 8 gave electrons to the conduction band, 21 went to another place or bonding and 3 trapped their charge elsewhere in the film. The structure given was relaxed from a minimum of another search in this cell", "hydrogen_is": "a hydroxyl", "hydrogen": [{"nearest_O_Å": 0.964, "next_O_Å": 2.25, "between_those_O_Å": 3.0, "nearest_O's_metals": "Zn at 1.99 Å (4 O), Zn at 2.04 Å (4 O), Zn at 2.14 Å (5 O)", "Bader_charge_e": 0.57}], "trapped_electrons": {"of_the_highest_filled_level": "Zn with 3 O has 17% (and gains 0.43 e), Zn with 3 O has 16% (and gains 0.47 e), Zn with 3 O has 10% (and gains 0.26 e)", "closest_of_those_metals": "Zn–Zn at 2.47 Å, against 2.99 in the perfect film"}, "from_the_chosen_site_Å": 3.35, "film's_change": {"furthest_move": "O by 2.88 Å", "move_over_0.5_Å": "5 O and 3 Zn", "bonds_broken": "1 Ga–O and 7 Zn–O", "bonds_made": "8 Zn–O"}, "atoms_within_3.5_Å_xyz": "H 0.00 0.00 0.00; O 0.02 -0.74 0.62; O 0.38 0.17 -2.22; Zn -0.39 -2.33 -0.51; Zn -1.37 -0.58 2.10; O -1.98 -1.34 -1.24; Zn 1.69 -0.90 1.94; Zn 1.14 1.84 -1.84; O 2.58 0.68 1.02; Ga -1.45 -0.30 -2.61; O -2.25 1.11 1.89; Ga 1.57 -1.25 -2.51; O 2.97 -0.97 -1.35; Zn 1.76 2.20 1.92; O 1.70 -2.74 1.25; O 0.07 -1.18 3.27; Zn -0.74 2.27 2.53", "H's_wavenumbers_cm⁻¹": [3760, 781, 653], "trapped_electrons'_Kohn–Sham_level_eV": {"r²SCAN": -0.42, "HSE06": -1.09, "DD-PBE0": -2.14, "HISS": -1.59, "HSE06, relaxed": -1.1}, "formation_energy_eV": {"r²SCAN": 0.49, "HSE06": 0.35, "DD-PBE0": -0.14, "HISS": 0.07, "HSE06, relaxed": 0.33}, "of_which_the_images'_correction_in_r²SCAN_eV": 0.14, "relaxed_at_+1,_in_r²SCAN_at_the_lower_cutoff": {"over_the_form_given_at_+1_eV": 1.42, "film's_furthest_atom_from_its_first_place_Å": 2.94}}], "level_(+1/−1)_from_the_conduction_edge_eV": {"r²SCAN": 0.6, "HSE06": 0.4, "DD-PBE0": -0.1, "HISS": 0.05, "HSE06, relaxed": 0.37}, "that_level_with_each_form_at_−1_eV": {"searched as H⁻ on metal": {"r²SCAN": 0.67, "HSE06": 0.42, "DD-PBE0": -0.1, "HISS": 0.05, "HSE06, relaxed": 0.39}, "searched as a hydroxyl beside two trapped electrons": {"r²SCAN": 0.6, "HSE06": 0.4, "DD-PBE0": -0.09, "HISS": 0.11, "HSE06, relaxed": 0.37}}, "stable_charge_at_the_conduction_edge,_before_any_hop": {"r²SCAN": "+1", "HSE06": "+1", "DD-PBE0": "−1", "HISS": "+1", "HSE06, relaxed": "+1"}, "those_methods_agree_on_it": false, "notes": ["In the second form at −1, the film doesn't go back once the defect is undone, but in r²SCAN stays 2.40 eV over where it began."], "note_on_the_runs": "A run of rough relaxations has up to four, with the time of all and the steps of the longest.", "run_times": ["rough r²SCAN relaxations of a search, in our DFT code, 55 runs (156 to 157 atoms): 85 to 2,067 s each on 4 vCPUs (AMD EPYC, Intel Xeon).", "relaxations with a learned potential, and not DFT, 2 runs (157 atoms): 4 to 5 s each on one shared H100.", "r²SCAN relaxation and single point, in our DFT code, 4 runs (156 to 157 atoms): 139 to 700 s each on 8 vCPUs (AMD EPYC, Intel Xeon).", "single points in HSE06, DD-PBE0, HISS, with the search for lower states, in our DFT code, 3 runs (157 atoms): 38 to 40 s each on one H100.", "HSE06 relaxation and single point, in our DFT code, 3 runs (157 atoms): 22 to 27 s each on one H100.", "r²SCAN force constants by finite differences, in our DFT code, 3 runs (157 atoms): 139 to 314 s each on 8 vCPUs (AMD EPYC).", "the molecule H₂ in each method, in our DFT code (2 atoms): 42 s on one H200.", "rough r²SCAN relaxations of a search, in our DFT code (156 atoms): 7 s on one H200.", "r²SCAN relaxation and single point, in our DFT code (156 atoms): 10 s on one H200.", "single points in HSE06, DD-PBE0, HISS, with the search for lower states, in our DFT code (156 atoms): 34 s on one H200.", "HSE06 relaxation and single point, in our DFT code (156 atoms): 20 s on one H200.", "single points in r²SCAN, HSE06, DD-PBE0, HISS, with the search for lower states, in our DFT code (156 atoms): 102 s on one H200.", "single points in HSE06, with the search for lower states, in our DFT code (156 atoms): 30 s on one H200."]}